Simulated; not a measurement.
{"formula": "Ba3Te2S", "space_group": "P-3m1", "property": "Seebeck coefficient against doping and temperature", "of": {"carriers": "holes"}, "method": {"name": "Boltzmann equation at a constant relaxation time, on r²SCAN's bands with spin–orbit coupling and without rVV10", "program": "The DFT code and BoltzTraP2 26.3.1", "known_error": "In our only tests with gaps over 1 eV in r²SCAN, on three oxides and TiCoSb, whose gaps reach 2.2 eV, it fell short of all 14 measured coefficients, typically by a third. Our checks add no k-points between the lines that a note describes, so a value can occasionally be off by several times what they show, above all where many bands cross near an edge, as in a supercell."}, "notes": ["Each mass is that of one parabolic band with as many holes and the same conductivity or Seebeck coefficient.", "The values without an axis are for grains of all orientations side by side.", "While one sign of carrier conducts, the coefficient depends on how the relaxation time changes with energy, and not on its length. The second set of values has scattering in proportion to the density of states, which in doped crystals missed measurements by more, nearly always falling short, and sometimes had the wrong sign.", "Doping only moves the Fermi level in the static crystal's bands, which is crude at 10²¹ per cm³. Phonon drag and polarons are left out, and whether the crystal can be so doped or so heated isn't calculated.", "The remaining notes are on the crystal's structure and ground state.", "The gap in r²SCAN+rVV10 is typically 20 to 30% too narrow, by our tests.", "With spin–orbit coupling a gap in r²SCAN+rVV10 is usually too narrow, so it needn't be nearer the real one than the gap without."], "structure": {"cell": {"a": 4.8, "c": 11.829}, "sites": [["Ba", "1a", 0, 0, 0], ["Ba", "2d", "1/3", "2/3", 0.3535], ["Te", "2d", "1/3", "2/3", 0.8234], ["S", "1b", 0, 0, 0.5]], "relaxed_in": "r²SCAN+rVV10", "starting_structure": "a calculated one from the Open Quantum Materials Database"}, "values": {"net_doping_per_cm3": [1e+18, 1e+19, 1e+20, 1e+21], "seebeck_coefficient_microvolt_per_K": {"300 K": [425, 237, 100, 41], "600 K": [553, 358, 188, 87], "900 K": [639, 443, 258, 123]}, "seebeck_coefficient_with_scattering_by_density_of_states_microvolt_per_K": {"300 K": [353, 164, 30, -2], "600 K": [458, 263, 92, 9], "900 K": [530, 333, 149, 28]}, "seebeck_coefficient_by_axis_microvolt_per_K": {"a": {"300 K": [426, 237, 103, 40], "600 K": [557, 362, 192, 89], "900 K": [644, 447, 262, 127]}, "c": {"300 K": [424, 234, 86, 45], "600 K": [537, 342, 169, 77], "900 K": [616, 419, 235, 99]}}, "conductivity_over_relaxation_time_1e18_per_ohm_m_s": {"300 K": [0.043, 0.42, 3.2, 19], "600 K": [0.031, 0.31, 2.7, 18], "900 K": [0.024, 0.24, 2.2, 16]}, "conductivity_over_relaxation_time_by_axis_1e18_per_ohm_m_s": {"a": {"300 K": [0.053, 0.5, 3.9, 24], "600 K": [0.039, 0.38, 3.4, 23], "900 K": [0.031, 0.3, 2.9, 21]}, "c": {"300 K": [0.025, 0.24, 1.7, 8.2], "600 K": [0.017, 0.16, 1.4, 7.5], "900 K": [0.012, 0.12, 1.0, 6.5]}}, "undoped_seebeck_coefficient_microvolt_per_K": {"900 K": -519}, "undoped_seebeck_coefficient_with_scattering_by_density_of_states_microvolt_per_K": {"900 K": -399}, "undoped_seebeck_coefficient_by_axis_microvolt_per_K": {"a": {"900 K": -415}, "c": {"900 K": -788}}, "undoped_conductivity_over_relaxation_time_1e18_per_ohm_m_s": {"900 K": 0.00022}, "undoped_conductivity_over_relaxation_time_by_axis_1e18_per_ohm_m_s": {"a": {"900 K": 0.00024}, "c": {"900 K": 0.00018}}, "undoped_carriers_of_each_sign_per_cm3": {"900 K": 2500000000000000.0}, "fermi_level_below_the_valence_band_top_eV": {"300 K": [-0.06, 0.0, 0.1, 0.31], "600 K": [-0.2, -0.08, 0.06, 0.29], "900 K": [-0.37, -0.19, 0.0, 0.26]}, "conductivity_mass_in_electron_masses": {"300 K": [0.65, 0.68, 0.89, 1.5], "600 K": [0.9, 0.91, 1.0, 1.6], "900 K": [1.2, 1.2, 1.3, 1.7]}, "seebeck_mass_in_electron_masses": {"300 K": [0.59, 0.61, 0.77, 1.4], "600 K": [0.8, 0.81, 0.93, 1.5], "900 K": [1.0, 1.0, 1.1, 1.6]}, "highest_power_factor_over_relaxation_time_1e10_W_per_m_K2_s": {"300 K": 3.4, "600 K": 14, "900 K": 25}, "doping_at_that_power_factor_per_cm3": {"300 K": 4e+20, "600 K": 1e+21, "900 K": 1e+21}, "seebeck_coefficient_at_that_power_factor_microvolt_per_K": {"300 K": 62, "600 K": 87, "900 K": 123}, "with_a_coefficient_of_at_least_100_microvolt_per_K": {"highest_power_factor_over_relaxation_time_1e10_W_per_m_K2_s": {"300 K": 3.2, "600 K": 13}, "doping_at_that_power_factor_per_cm3": {"300 K": 1e+20, "600 K": 6e+20}, "seebeck_coefficient_at_that_power_factor_microvolt_per_K": {"300 K": 101, "600 K": 101}}, "gap_of_these_bands_eV": 1.68}, "ground_state": {"method": "r²SCAN+rVV10", "program": "dft", "energy_above_hull_meV_per_atom": 28, "magnetic_order": "none"}, "notes_on_the_results": {"notes": ["The bands have a gap of 1.68 eV, against a gap of 1.92 eV without spin–orbit coupling.", "Within 0.3 eV of their top, the valence bands have maxima at Γ (one valley) and at Γ (one valley, 0.17 eV lower).", "The sums count the calculated bands' states within 1.2 eV of the band edges, with BoltzTraP2's limit on the Fermi function's argument (fd._FD_XMAX) set to 60. For the second set, our script finds the mean squared velocity at each energy in bins of 0.005 meV, on up to eight randomly shifted k-meshes.", "BoltzTraP2 interpolated the bands from 474 k-points that symmetry leaves distinct, and misses further points near the edges by about 1 meV. The crystal's lattice planes lie up to 11.8 Å apart, so each k-point near a band edge was put on a line of 12 across the zone, at right angles to those planes. As a check, the sums were repeated with lines of half as many, and with a Fourier series that is smoother from one line to the next, each time with other random shifts. That changes the given tables of Seebeck coefficients and conductivities by 1% or less, with a coefficient's size taken as at least 86 μV/K and at most 500.", "The undoped values hang on the gap, and the coefficient above all on the assumption that electrons and holes have the same relaxation time. At 900 K they hold only for a perfect crystal, since a real one's defects can outnumber so few carriers. At 300 and 600 K so few carriers cross the gap that they aren't given.", "The highest power factor is sought among the dopings of 10¹⁷ to 10²¹ per cm³ that give the coefficient the carriers' own sign, and leave the Fermi level within 0.5 eV of the gap. At 600 and 900 K it is still rising at one of those limits. At 300 and 600 K its coefficient is under 100 μV/K in size, so the carriers' own conduction of heat would leave a poor thermoelectric."]}, "run_times": {"this_property": ["r²SCAN single point, 2 runs (6 atoms): 7 s (50 k-points) and 9 s (243 k-points) on 4 vCPUs (AMD EPYC).", "r²SCAN single point with band energies, 2 runs (6 atoms, 50 k-points): 7 s (bands at 20 k-points) and 9 s (bands at 52 k-points) on 4 vCPUs (AMD EPYC).", "r²SCAN+SOC single point with band energies, 3 runs (6 atoms, 50 k-points): from 8 s (bands at 31 k-points) to 17 s (bands at 116 k-points) on 16 vCPUs, summing to 40 s.", "r²SCAN+SOC single point with band energies, 2 runs (6 atoms, 50 k-points, bands at 145 k-points): 43 s to 2.9 min each on 4 vCPUs.", "BoltzTraP2, band interpolation and Boltzmann transport, 3 runs (6 atoms, 7 bands): from 8 s to 8 s (both of those: 474 irreducible k-points) on 4 vCPUs (AMD EPYC), summing to 24 s.", "BoltzTraP2, band interpolation and search for valleys (6 atoms, 7 bands, 190 irreducible k-points): 2 s on 4 vCPUs (Intel Xeon).", "Together these used 29 vCPU-minutes."]}}